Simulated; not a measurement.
{"formula": "LiCu2F5", "space_group": "Cmcm", "property": "band gap", "method": {"name": "HSE06, without phonons or spin–orbit coupling", "program": "dft", "known_error": "In our tests on 44 magnetic insulators of 3d metals, HSE06 missed the measured gap, mostly an edge of absorption, by 0.7 eV on average, and was usually too wide."}, "notes": ["Whether the gap is direct is judged in the zone of the magnetic cell, which is twice as large as the crystal's primitive cell and folds its bands.", "Excitations within a partly filled d shell can absorb light far below this gap.", "The remaining notes are on the crystal's structure and ground state.", "r²SCAN can choose the wrong magnetic order, or give one to a crystal that really has none."], "structure": {"cell": {"a": 3.802, "b": 10.285, "c": 9.775}, "sites": [["Li", "4c", 0, 0.1968, 0.25], ["Cu", "8f", 0, 0.1342, 0.5717], ["F", "4c", 0, 0.7839, 0.25], ["F", "8f", 0, 0.0753, 0.1095], ["F", "8f", 0, 0.3385, 0.0757]], "relaxed_in": "r²SCAN", "starting_structure": "a calculated one from the Materials Project"}, "values": {"band_gap_eV": 4.7, "gap_type": "indirect, but nearly direct", "least_direct_gap_eV": 4.73, "sizes_of_the_largest_moments_within_atomic_spheres_μB": {"Cu": 0.82}}, "ground_state": {"method": "r²SCAN", "program": "dft", "energy_above_hull_meV_per_atom": 49, "band_gap_eV": 1.42, "magnetic_order": "antiferromagnetic"}, "run_times": {"this_property": ["HSE06 single point with band energies (32 atoms, 24 k-points, bands at 6 k-points, spin-polarised): 51 s on 16 vCPUs (AMD EPYC)."]}}